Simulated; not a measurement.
{"formula": "LiCe2GaS5", "space_group": "Cmc2_1", "property": "electric field gradients and quadrupole couplings", "method": {"name": "r²SCAN", "program": "dft", "known_error": "In our tests on 74 crystals, none a known magnet or with a U, 83 quadrupole couplings lay typically 10% from the measured ones, but small ones can be far off, and in four salts with nearly degenerate d orbitals Fe's Mössbauer splittings were mostly 1.6 to 3 times too large."}, "notes": ["The gradients are for atoms at rest. Vzz is the tensor's principal value of largest size. A coupling is the size of eQVzz/h, for the isotope's tabulated quadrupole moment Q (Stone, IAEA, INDC(NDS)-0833, 2021). A site's number counts its element's sites in the structure's order.", "Spin–orbit coupling is left out, which can move the gradients at and beside Ce. In our tests it moved some heavy elements' by next to nothing, and Bi's in Bi₂Se₃ by over half.", "The gradients are those of the magnetic state, whose order, uneven filling of the orbitals or slight distortion can give a site a gradient or an asymmetry that the structure's symmetry forbids. Where it makes a site's atoms differ, the largest is given. An NQR line leaves out the hyperfine field of that order, which would split it.", "The remaining notes are on the crystal's structure and ground state.", "r²SCAN leaves the 4f electron of trivalent Ce at the Fermi level, which can make an insulator a metal. A partly filled 4f shell has several states in r²SCAN, and a calculation can end in one that is up to 0.1 eV per atom above the lowest.", "Beside the open 4f shell of trivalent Ce, Eu or Yb, the gap in r²SCAN usually opens at the 4f levels, and was 4 to 8 times too narrow in our tests on five oxides.", "r²SCAN can choose the wrong magnetic order, or give one to a crystal that really has none."], "caution": "Some of these results are doubtful; see the notes after them.", "structure": {"cell": {"a": 3.887, "b": 17.012, "c": 11.473}, "sites": [["Li", "4a", 0, 0.214, 0], ["Ce", "4a", 0, 0.1228, 0.3353], ["Ce", "4a", 0, 0.1346, 0.713], ["Ga", "4a", 0, 0.4349, 0.5677], ["S", "4a", 0, 0.0437, 0.962], ["S", "4a", 0, 0.2923, 0.351], ["S", "4a", 0, 0.316, 0.6597], ["S", "4a", 0, 0.3568, 0.0175], ["S", "4a", 0, 0.4986, 0.2394]], "relaxed_in": "r²SCAN", "starting_structure": "a calculated one from the Alexandria database"}, "values": {"sites": {"Li": {"Vzz_1e21_V_per_m2": 0.034, "asymmetry": 0.09, "isotope": "7Li", "quadrupole_coupling_size_MHz": 0.033, "highest_NQR_line_MHz": 0.016}, "Ce1": {"Vzz_1e21_V_per_m2": null}, "Ce2": {"Vzz_1e21_V_per_m2": null}, "Ga": {"Vzz_1e21_V_per_m2": 0.77, "asymmetry": 0.53, "Vzz_axis": "at 56° to its shortest bond (to S)", "isotope": "69Ga", "quadrupole_coupling_size_MHz": 3.2, "highest_NQR_line_MHz": 1.67}, "S1": {"Vzz_1e21_V_per_m2": 10.6, "asymmetry": 0.94, "isotope": "33S", "quadrupole_coupling_size_MHz": 17.8, "highest_NQR_line_MHz": 10.1}, "S2": {"Vzz_1e21_V_per_m2": -1.26, "asymmetry": 0.5, "isotope": "33S", "quadrupole_coupling_size_MHz": 2.12, "highest_NQR_line_MHz": 1.1}, "S3": {"Vzz_1e21_V_per_m2": 7.96, "asymmetry": 0.04, "isotope": "33S", "quadrupole_coupling_size_MHz": 13.4, "highest_NQR_line_MHz": 6.68}, "S4": {"Vzz_1e21_V_per_m2": -2.82, "asymmetry": 0.45, "isotope": "33S", "quadrupole_coupling_size_MHz": 4.74, "highest_NQR_line_MHz": 2.45}, "S5": {"Vzz_1e21_V_per_m2": 6.03, "asymmetry": 0.04, "isotope": "33S", "quadrupole_coupling_size_MHz": 10.1, "highest_NQR_line_MHz": 5.06}}}, "ground_state": {"method": "r²SCAN", "program": "dft", "energy_above_hull_meV_per_atom": 32, "magnetic_order": "ferromagnetic", "kind_of_order_is_decided_in_this_method": false}, "notes_on_the_results": {"notes": ["In 10²¹ V/m², Vzz comes out as +2.28 (asymmetry 0.80) at Ce1 and +9.37 (asymmetry 0.87) at Ce2. That isn't given as a value, since the f shell may be partly filled, and this calculation can't be relied on for which of its orbitals are filled.", "By Löwdin's projections, Ga's p orbital along the axis of Vzz holds 0.57 electrons, and the two across it 0.59 each on average. These counts move charge from anions to cations, so they compare only between sites with like neighbours, and to about 0.03 electron. In our tests an imbalance of under 0.2 electron followed the gradient poorly.", "Where the asymmetry is near 1, Vzz's sign and axis say little.", "The remaining notes are on the crystal's structure and ground state.", "The magnetic order is undecided, since the lowest states are too close to rank with confidence."]}, "run_times": {"this_property": ["r²SCAN single point with electric field gradients (36 atoms, 60 k-points, spin-polarised): 38 min on 16 vCPUs (Intel Xeon).", "r²SCAN single point (36 atoms, 60 k-points, spin-polarised): 50 min on 16 vCPUs (Intel Xeon).", "Together these used 23 vCPU-hours."]}}